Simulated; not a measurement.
{"formula": "CuIr2S4", "space_group": "Fd-3m", "property": "thermal expansion", "method": {"name": "the quasi-harmonic approximation to first order (Grüneisen's relation), by finite displacements in r²SCAN", "program": "The DFT code for the forces and stresses, with our own scripts for the phonons and their sums", "known_error": "In our test of r²SCAN on 24 metals, mostly elements, the mean coefficient near 300 K was typically 10% from the measured one, and nine in ten were within 27%."}, "notes": ["The phonons are frozen waves at 3 special wavevectors, in supercells of up to 56 atoms, with the crystal pulled and pushed by up to 0.8%.", "The modes and the stiffness are kept as at 0 K, so above 300 K a real crystal's coefficient usually rises further than these do.", "The full quasi-harmonic approximation, which lets the crystal soften as it swells and here, as a simplification, takes each frequency as a straight line in the strain, is no surer than the first order.", "The listed modes are at the volume of 0 K, and their Grüneisen parameters are for pressure from all sides. A single mode's is less sure than a group's, above all at a low frequency.", "Left out are defects, melting and other changes of phase, and any anharmonicity beyond the modes' shift with strain.", "A mean coefficient is over the directions, and at one temperature unless a range is named. The bulk moduli are Reuss's bound. Those at 0 and 300 K are the static lattice's at those temperatures' volumes, so they have only the softening that comes from swelling. The modes are grouped by frequency, and their Grüneisen parameters are weighted by heat capacity. Those, the thermal pressures and any compliances are at the volume of 0 K with zero-point motion, and the mean coefficient is the thermal pressure over three times the modulus there.", "Wavevectors q are in the reciprocal axes of the conventional cell.", "The values leave out spin–orbit coupling."], "values": {"mean_linear_expansion_at_300_K_1e-6_per_K": 7.8, "mean_linear_expansion_by_temperature_1e-6_per_K": {"100 K": 3.7, "200 K": 6.7, "300 K": 7.8, "400 K": 8.3, "500 K": 8.5, "700 K": 8.8, "1000 K": 9.1, "1300 K": 9.4}, "mean_linear_expansion_from_300_to_1000_K_1e-6_per_K": 8.7, "fully_quasi_harmonic_expansion_at_300_K_1e-6_per_K": 8.1, "electrons_part_of_expansion_1e-6_per_K": 0.2, "mean_gruneisen_parameter_at_300_K": 1.29, "mean_frequency_by_third_of_the_modes_cm-1": {"lowest": 104, "middle": 250, "highest": 340}, "gruneisen_parameter_by_third_of_the_modes": {"lowest": 0.9, "middle": 1.6, "highest": 1.4}, "part_of_mean_expansion_by_third_of_the_modes_1e-6_per_K": {"lowest": 2.0, "middle": 3.0, "highest": 2.5}, "thermal_pressure_at_300_K_MPa_per_K": 2.8, "zero_point_swelling_percent_of_volume": 0.46, "volume_at_300_K_Å3_per_atom": 17.25, "density_at_300_K_g_per_cm3": 7.92, "static_bulk_modulus_GPa": 124, "bulk_modulus_at_0_K_GPa": 121, "bulk_modulus_at_300_K_GPa": 119, "heat_capacity_at_constant_pressure_at_300_K_J_per_K_mol_atoms": 22.8, "specific_heat_at_300_K_J_per_g_K": 0.277, "electrons_part_of_heat_capacity_J_per_K_mol_atoms": 0.4, "calculated_wavevectors": [{"at": "q = (1/2, 0, 0)", "percent_of_zone": 25.0, "modes_as_cm-1_and_gruneisen_parameter": [[40, -0.1], [40, -0.1], [74, 1.4], [97, -0.3], [97, -0.3], [102, -0.2], [106, 0.2], [106, 0.2], [108, 1.4], [118, 0.5], [125, 3.0], [125, 3.0], [140, 1.5], [142, 2.6], [142, 2.6], [142, 2.5], [143, 0.6], [165, 0.6], [279, 1.69], [279, 1.69], [283, 1.52], [288, 1.47], [288, 1.47], [295, 1.14], [296, 1.9], [299, 0.99], [303, 1.2], [314, 1.3], [314, 1.3], [319, 1.23], [319, 1.22], [319, 1.71], [319, 1.71], [327, 1.65], [331, 1.53], [336, 1.42], [336, 1.42], [351, 1.58], [367, 1.19], [367, 1.19], [375, 1.33], [392, 1.55]]}, {"at": "q = (1/2, 1/2, 0)", "percent_of_zone": 50.0, "modes_as_cm-1_and_gruneisen_parameter": [[56, 0.0], [61, 0.6], [82, 0.9], [84, -0.2], [97, -0.2], [101, -0.4], [104, 0.7], [112, 0.2], [114, 1.5], [118, 1.5], [118, 1.4], [130, 2.7], [136, 2.8], [139, 1.4], [139, 2.1], [142, 1.9], [143, 2.4], [164, 0.8], [275, 1.71], [275, 1.66], [277, 1.73], [288, 1.38], [289, 1.4], [296, 1.81], [300, 1.63], [302, 1.33], [305, 1.03], [305, 1.34], [311, 1.31], [317, 1.41], [320, 1.44], [322, 1.12], [325, 1.5], [329, 1.65], [334, 1.47], [341, 1.32], [342, 1.27], [354, 1.65], [361, 1.29], [365, 1.36], [367, 1.23], [382, 1.54]]}, {"at": "W", "percent_of_zone": 25.0, "modes_as_cm-1_and_gruneisen_parameter": [[78, 0.1], [78, 0.1], [82, 0.3], [82, 0.3], [95, 0.4], [95, 0.4], [111, 1.3], [111, 1.3], [125, 0.8], [125, 0.8], [126, 1.9], [126, 1.9], [133, 2.5], [133, 2.5], [138, 2.1], [138, 2.1], [151, 1.2], [151, 1.2], [278, 1.57], [278, 1.57], [283, 1.64], [283, 1.64], [296, 1.54], [296, 1.54], [297, 1.63], [297, 1.63], [308, 1.14], [308, 1.14], [310, 1.29], [310, 1.29], [317, 1.44], [317, 1.44], [331, 1.65], [331, 1.65], [342, 1.32], [342, 1.32], [345, 1.11], [345, 1.11], [365, 1.46], [365, 1.46], [368, 1.47], [368, 1.47]]}]}, "measured": ["Measured: density 7.84 g/cm³ (cuproiridisite).", "Measured: volume 17.05 Å³/atom (295 K, diffraction)."], "structure": {"origin_choice": 2, "cell": {"a": 9.856}, "sites": [["Cu", "8a", 0.125, 0.125, 0.125], ["Ir", "16d", 0.5, 0.5, 0.5], ["S", "32e", 0.2599, 0.2599, 0.2599]], "relaxed_in": "r²SCAN", "starting_structure": "a measured one from the Crystallography Open Database"}, "ground_state": {"method": "r²SCAN", "program": "dft", "energy_above_hull_meV_per_atom": 0, "magnetic_order": "none"}, "notes_on_the_results": {"notes": ["As a check, a set that samples the zone more coarsely (one special wavevector, in a supercell of 28 atoms) gives a mean coefficient of 7.7 × 10⁻⁶/K and a mean Grüneisen parameter of 1.28, both at 300 K. Both sets were chosen by the learned potential PET-MAD, which gives 10.6 × 10⁻⁶/K for the mean coefficient at 300 K, on a structure that the potential relaxed and DFT didn't.", "In the coarser set of wavevectors, the Grüneisen parameters of the groups of modes differ by up to 0.15, and their mean frequencies by up to 1%.", "Modes with a negative Grüneisen parameter cancel 1% of what the rest adds to the mean coefficient. In the coarser set that share is 3%.", "In DFT the crystal has no imaginary mode at the wavevectors that were calculated for these numbers, near the volume that zero-point motion gives it. The electrons are smeared by 0.25 eV, which can hide an instability that comes from states near the Fermi level. The crystal is stable throughout the zone in the learned potential PET-MAD, on a structure that the potential relaxed and DFT didn't. But in the learned potentials PET-OMAD and PET-OMat, which relax the structure in place of DFT, the crystal has imaginary modes of 30i and 24i cm⁻¹ at rest or under a slight strain. None of the distortions that DFT tried, which a separate search in learned potentials chose and which were frozen in with nothing relaxed, lowers its energy by as much as 0.3 meV per atom. If it has a very soft mode after all, so few wavevectors miss what that adds.", "A separate calculation of its harmonic spectrum, by frozen waves, found no imaginary mode at its own wavevectors."]}, "run_times": {"this_property": ["The learned potential PET-OMAD, relaxation, and quasi-harmonic phonons in supercells (14-atom unit cell): 1.8 min on 4 vCPUs (AMD EPYC).", "The learned potential PET-MAD, relaxation, and quasi-harmonic phonons in supercells (14-atom unit cell): 2.0 min on 4 vCPUs (AMD EPYC).", "The learned potential PET-OMat, relaxation, and quasi-harmonic phonons in supercells (14-atom unit cell): 1.9 min on 4 vCPUs (AMD EPYC).", "The learned potential PET-MAD, search for soft phonons and shears in small supercells, with nothing relaxed (14-atom unit cell, 3 irreducible q-points): 39 s on 4 vCPUs (AMD EPYC).", "The learned potential PET-OMat, search for soft phonons and shears in small supercells, with nothing relaxed (14-atom unit cell, 3 irreducible q-points): 36 s on 4 vCPUs (AMD EPYC).", "r²SCAN single point, 45 runs: from 16 s (28 atoms, 196 k-points) to 94 s (56 atoms, 36 k-points) on 16 vCPUs (AMD EPYC), summing to 36 min.", "r²SCAN single point, 10 runs (14 atoms): from 10 s (6×6×6 k-mesh) to 26 s (7×7×7 k-mesh) on 4 vCPUs (AMD EPYC), summing to 2.3 min.", "Together these used 10 vCPU-hours."]}}